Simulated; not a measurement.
{"subject": "Diffusion of Zn along the Σ13 (510)[001] symmetric tilt boundary of Cu (fcc)", "series": ["Solutes and the host's own atoms diffusing along the Σ13 (510)[001] symmetric tilt boundary of Cu (fcc), in which the moving element changes", "Diffusion of Zn along grain boundaries of Cu (fcc), in which the boundary changes", "Diffusion of Zn along the Σ13 (510)[001] symmetric tilt boundary of metals, in which the host changes"], "method": "Plane-wave PAW r²SCAN, at a cutoff of 450 eV, with no spin–orbit coupling, zero-point energy, tunnelling or entropy. The periodic cell has 204 sites and one defect, 9.1 Å from its images. Its size is fixed, as are the atoms at its second boundary, 12.1 Å away. The perfect crystal's cell has 108 sites, and meshes that are about as dense. A learned potential proposed the defect's forms and the hops between them, some of several atoms at once, within about 4.5 Å of the boundary. An optimiser of ours then relaxed on r²SCAN's forces the forms that might be lowest, and the forms and saddles of the lowest routes, aiming at 0.03 eV/Å, on 4 k-points and with a Gaussian smearing of 0.25 eV. Those runs had no spin. It passed by those of the host's hops that the potential, corrected by the case's DFT results, put about 0.3 eV or more under their route's top. Hops in which atoms pass from site to site in a ring round the cell were left out. Each relaxed hop was traced from end to end, in steps that move no atom by more than about 1 Å, so a short one may have no points but its ends and its top. No frequencies were calculated. Each energy is a single point on 25 k-points, with a search for lower electronic states, extrapolated from a smearing of 0.15 eV. There the program solves a few k-points and interpolates to the rest, and the search's trials take a coarser mesh. The other methods are such single points on r²SCAN's deciding structures, on 25 k-points, scaled to their own volume of Cu: PBEsol (360 eV, lengths × 0.9964) and RPBE (360 eV, lengths × 1.0269). Lengths, charges and moments are r²SCAN's. A route is a chain of hops that carries Zn on without end, at least partly along the named direction, and its migration barrier is its highest point over that defect's lowest form. A guest and its vacancy or extra atom travel together, within about half the cell's width, so routes on which they part are left out. Each activation energy counts from the lowest state in its own cell, so where the boundary binds the mover it can have a higher one than the crystal and still carry more. An activation energy adds the cost of forming that defect from the lowest state of Zn in the same cell, with the host's atoms taken from or given to the perfect crystal.", "known_errors": "In random cases without a gap, a second search, twice as hard and on another potential, changed the easiest direction's value by 0.03 eV on average (2% of the mean value), and by over 0.1 eV in 4 of 32, and the other direction's by 0.02 eV on average (1% of the mean value), and by over 0.1 eV in 3 of 32. In tests, mostly of metals' grain boundaries, a new search in a cell of about twice the area changed the easiest direction's value by 0.15 eV on average (8% of the mean value), and by over 0.1 eV in 7 of 12, and the other direction's by 0.13 eV on average (6% of the mean value), and by over 0.1 eV in 3 of 11. One ordered boundary or interface at 0 K isn't a real one, which is more disordered and has many routes.", "lab_check": "This sort missed its lab check, of activation energies in metals. Differences between guests in one metal were off by 0.41 eV, or 148% of their measured size. Differences between metals' self-diffusion were off by 0.50 eV, or 54% of their measured size. Most guests' measurements are of the triple product, which includes segregation, and were compared with the route's top over the guest in the perfect crystal. The median of three of our higher-energy boundaries stood for a polycrystal. Each was taken in its easiest direction, though a real polycrystal needs the harder ones too.", "clean_boundary": {"method": "r²SCAN", "crystal": "fcc", "sigma": 13, "disorientation_deg": 22.62, "energy_J_m2": 0.942, "excess_volume_A": 0.22, "work_of_separation_J_m2": 2.78, "roomiest_hole_radius_A": 2.04, "roomiest_hole_radius_in_the_bulk_A": 1.79, "repeat_in_coincidence_cells": 1, "found_by": "A search of 1,031 trials on interatomic potentials, ranked by the learned PET-MAD, varied the grains' slide, the boundary's number of atoms and its repeat, at the crystal's composition. r²SCAN relaxed the lowest candidates, and this is the lowest of those that ended soundly, or the simplest that ties with it. Another form lies within 3% of its energy."}, "in_the_perfect_crystal": [{"defect": "Zn on a site", "searched": {"PET-MAD": {"starts": 5, "forms": 1}, "r²SCAN": {"forms": 1}}, "forms": [{"form": "A", "Zn": {"neighbours_A": {"Cu": [2.54, 2.54, 2.54, 2.54, 2.54, 2.54, 2.54, 2.54, 2.54, 2.55, 2.55, 2.55]}, "next_atom_beyond_those_A": 3.58, "Voronoi_volume_A3": 11.6, "from_the_nearest_Cu_site_A": 0.0, "Bader_charge_e": 0.24}, "over_the_lowest_form_eV": {"r²SCAN": 0.0}}], "lowest_form_over_the_lowest_state_of_Zn_here_eV": {"r²SCAN": 0.0, "PBEsol": 0.0, "RPBE": 0.0}}, {"defect": "Zn in place of Cu, with one Cu vacancy", "searched": {"PET-MAD": {"starts": 20, "forms": 8, "paths": 21}, "r²SCAN": {"forms": 8, "paths": 2, "further_tops_looked_at": 9}}, "forms": [{"form": "A", "Zn": {"neighbours_A": {"Cu": [2.5, 2.51, 2.51, 2.51, 2.53, 2.53, 2.56, 2.56, 2.57, 2.57, 2.6]}, "next_atom_beyond_those_A": 3.5, "Voronoi_volume_A3": 12.6, "from_the_nearest_Cu_site_A": 0.07, "Bader_charge_e": 0.24}, "emptiest_Cu_site_before_it_was_emptied": {"neighbours_A": {"Cu": [2.53, 2.53, 2.53, 2.53, 2.53, 2.53, 2.53, 2.53, 2.53, 2.53, 2.53, 2.53]}, "next_atom_beyond_those_A": 3.58, "Voronoi_volume_A3": 11.4}, "nearest_atom_to_that_site_now_A": 2.46, "Zn_to_that_A": 2.46, "over_the_lowest_form_eV": {"r²SCAN": 0.0}}, {"form": "B", "Zn": {"neighbours_A": {"Cu": [2.54, 2.54, 2.54, 2.54, 2.54, 2.54, 2.55, 2.55, 2.55, 2.55, 2.55, 2.55]}, "next_atom_beyond_those_A": 3.58, "Voronoi_volume_A3": 11.7, "from_the_nearest_Cu_site_A": 0.0, "Bader_charge_e": 0.25}, "emptiest_Cu_site_before_it_was_emptied": {"neighbours_A": {"Cu": [2.53, 2.53, 2.53, 2.53, 2.53, 2.53, 2.53, 2.53, 2.53, 2.53, 2.53, 2.53]}, "next_atom_beyond_those_A": 3.58, "Voronoi_volume_A3": 11.4}, "nearest_atom_to_that_site_now_A": 2.49, "Zn_to_that_A": 7.58, "over_the_lowest_form_eV": {"r²SCAN": 0.06}}, {"form": "C", "Zn": {"neighbours_A": {"Cu": [2.53, 2.54, 2.54, 2.54, 2.54, 2.54, 2.55, 2.55, 2.55, 2.55, 2.55, 2.55]}, "next_atom_beyond_those_A": 3.57, "Voronoi_volume_A3": 11.7, "from_the_nearest_Cu_site_A": 0.01, "Bader_charge_e": 0.24}, "emptiest_Cu_site_before_it_was_emptied": {"neighbours_A": {"Cu": [2.53, 2.53, 2.53, 2.53, 2.53, 2.53, 2.53, 2.53, 2.53, 2.53, 2.53, 2.53]}, "next_atom_beyond_those_A": 3.58, "Voronoi_volume_A3": 11.4}, "nearest_atom_to_that_site_now_A": 2.49, "Zn_to_that_A": 4.37, "over_the_lowest_form_eV": {"r²SCAN": 0.07}}], "lowest_form_over_the_lowest_state_of_Zn_here_eV": {"r²SCAN": 1.09, "PBEsol": 1.18, "RPBE": 0.94}, "main_hops": [{"hop": 1, "between_forms": ["A", "A"], "atoms_that_move_A": [["Zn", 2.39]], "Zn_at_the_top": {"neighbours_A": {"Cu": [2.34, 2.35, 2.35, 2.35, 2.73, 2.73, 2.74, 2.74]}, "next_atom_beyond_those_A": 3.32, "Voronoi_volume_A3": 14.5, "Bader_charge_e": 0.32}, "top_over_its_two_ends_eV": {"r²SCAN": [0.59, 0.59]}, "top_over_the_lowest_form_eV": {"r²SCAN": 0.59}}, {"hop": 2, "between_forms": ["A", "C"], "atoms_that_move_A": [["Cu", 2.46]], "Cu_at_the_top": {"neighbours_A": {"Cu": [2.33, 2.34, 2.34, 2.34, 2.72, 2.72, 2.72, 2.72]}, "next_atom_beyond_those_A": 3.27, "Voronoi_volume_A3": 14.4, "Bader_charge_e": 0.08}, "top_over_its_two_ends_eV": {"r²SCAN": [0.81, 0.74]}, "top_over_the_lowest_form_eV": {"r²SCAN": 0.81}}], "lowest_route_in_any_direction": {"hops_in_a_repeat": 7, "repeat_A": 2.53, "highest_hop": 2, "migration_barrier_eV": {"r²SCAN": 0.81, "PBEsol": 0.82, "RPBE": 0.7}}}, {"defect": "Zn as an interstitial, or on a site beside an interstitial Cu atom", "not_calculated": "The learned potential put this defect's forms, and any routes that it found, over 1 eV above another's."}], "at_the_boundary": [{"defect": "Zn on a site", "searched": {"PET-MAD": {"starts": 31, "forms": 15}, "r²SCAN": {"forms": 4}}, "forms": [{"form": "A", "Zn": {"height_A": 0.01, "neighbours_A": {"Cu": [2.58, 2.58, 2.66, 2.66, 2.66, 2.67, 2.84, 2.86, 2.92, 2.92, 2.94, 2.94, 3.0, 3.03]}, "next_atom_beyond_those_A": 3.59, "Voronoi_volume_A3": 14.8, "from_the_nearest_Cu_site_A": 0.02, "Bader_charge_e": 0.33}, "over_the_lowest_form_eV": {"r²SCAN": 0.0}}, {"form": "B", "Zn": {"height_A": 0.0, "neighbours_A": {"Cu": [2.59, 2.59, 2.6, 2.6, 2.61, 2.61, 2.64, 2.64, 2.65, 2.65, 2.71, 2.72]}, "next_atom_beyond_those_A": 3.55, "Voronoi_volume_A3": 13.0, "from_the_nearest_Cu_site_A": 0.04, "Bader_charge_e": 0.24}, "over_the_lowest_form_eV": {"r²SCAN": 0.08}}], "lowest_form_over_the_lowest_state_of_Zn_here_eV": {"r²SCAN": 0.0, "PBEsol": 0.0, "RPBE": 0.0}}, {"defect": "Zn in place of Cu, with one Cu vacancy", "searched": {"PET-MAD": {"starts": 292, "forms": 275, "paths": 414}, "r²SCAN": {"forms": 22, "paths": 14, "further_tops_looked_at": 17}}, "forms": [{"form": "A", "Zn": {"height_A": 0.0, "neighbours_A": {"Cu": [2.58, 2.58, 2.65, 2.65, 2.65, 2.65, 2.85, 2.85, 2.9, 2.92, 2.92, 2.93, 3.01, 3.01]}, "next_atom_beyond_those_A": 3.55, "Voronoi_volume_A3": 14.7, "from_the_nearest_Cu_site_A": 0.01, "Bader_charge_e": 0.33}, "emptiest_Cu_site_before_it_was_emptied": {"height_A": 0.0, "neighbours_A": {"Cu": [2.37, 2.37, 2.37, 2.37, 2.38, 2.38, 2.41, 2.41, 2.51, 2.51]}, "next_atom_beyond_those_A": 3.21, "Voronoi_volume_A3": 10.6}, "nearest_atom_to_that_site_now_A": 2.15, "Zn_to_that_A": 4.09, "over_the_lowest_form_eV": {"r²SCAN": 0.0}}, {"form": "B", "Zn": {"height_A": 0.0, "neighbours_A": {"Cu": [2.58, 2.58, 2.59, 2.6, 2.61, 2.62, 2.62, 2.62, 2.62, 2.62, 2.67, 2.68]}, "next_atom_beyond_those_A": 3.57, "Voronoi_volume_A3": 12.8, "from_the_nearest_Cu_site_A": 0.04, "Bader_charge_e": 0.23}, "emptiest_Cu_site_before_it_was_emptied": {"height_A": 0.0, "neighbours_A": {"Cu": [2.37, 2.37, 2.37, 2.37, 2.38, 2.38, 2.41, 2.41, 2.51, 2.51]}, "next_atom_beyond_those_A": 3.21, "Voronoi_volume_A3": 10.6}, "nearest_atom_to_that_site_now_A": 2.15, "Zn_to_that_A": 3.63, "over_the_lowest_form_eV": {"r²SCAN": 0.08}}, {"form": "C", "Zn": {"height_A": 1.1, "neighbours_A": {"Cu": [2.28, 2.39, 2.44, 2.45, 2.46, 2.47, 2.52, 2.67, 2.67]}, "next_atom_beyond_those_A": 3.43, "Voronoi_volume_A3": 12.5, "from_the_nearest_Cu_site_A": 0.06, "Bader_charge_e": 0.16}, "emptiest_Cu_site_before_it_was_emptied": {"height_A": 0.0, "neighbours_A": {"Cu": [2.37, 2.37, 2.37, 2.37, 2.38, 2.38, 2.41, 2.41, 2.51, 2.51]}, "next_atom_beyond_those_A": 3.21, "Voronoi_volume_A3": 10.6}, "nearest_atom_to_that_site_now_A": 2.16, "Zn_to_that_A": 2.36, "over_the_lowest_form_eV": {"r²SCAN": 0.1}}, {"form": "D", "Zn": {"height_A": 1.22, "neighbours_A": {"Cu": [2.39, 2.45, 2.47, 2.52, 2.53, 2.56, 2.65, 2.68, 2.7, 2.7, 2.92]}, "next_atom_beyond_those_A": 3.19, "Voronoi_volume_A3": 13.2, "from_the_nearest_Cu_site_A": 0.39, "Bader_charge_e": 0.3}, "emptiest_Cu_site_before_it_was_emptied": {"height_A": 0.0, "neighbours_A": {"Cu": [2.37, 2.37, 2.37, 2.37, 2.38, 2.38, 2.41, 2.41, 2.51, 2.51]}, "next_atom_beyond_those_A": 3.21, "Voronoi_volume_A3": 10.6}, "nearest_atom_to_that_site_now_A": 2.01, "Zn_to_that_A": 2.01, "over_the_lowest_form_eV": {"r²SCAN": 0.1}}, {"form": "E", "Zn": {"height_A": 1.09, "neighbours_A": {"Cu": [2.31, 2.34, 2.4, 2.41, 2.47, 2.55, 2.57, 2.61, 2.64]}, "next_atom_beyond_those_A": 3.38, "Voronoi_volume_A3": 12.5, "from_the_nearest_Cu_site_A": 0.21, "Bader_charge_e": 0.16}, "emptiest_Cu_site_before_it_was_emptied": {"height_A": 1.52, "neighbours_A": {"Cu": [2.37, 2.37, 2.44, 2.44, 2.49, 2.49, 2.56, 2.56, 2.57, 2.63, 2.63]}, "next_atom_beyond_those_A": 3.04, "Voronoi_volume_A3": 11.7}, "nearest_atom_to_that_site_now_A": 1.88, "Zn_to_that_A": 2.76, "over_the_lowest_form_eV": {"r²SCAN": 0.41}}, {"form": "F", "Zn": {"height_A": 1.42, "neighbours_A": {"Cu": [2.37, 2.37, 2.44, 2.46, 2.48, 2.57, 2.57, 2.58, 2.65, 2.71, 2.71, 2.94]}, "next_atom_beyond_those_A": 3.43, "Voronoi_volume_A3": 12.0, "from_the_nearest_Cu_site_A": 0.13, "Bader_charge_e": 0.26}, "emptiest_Cu_site_before_it_was_emptied": {"height_A": 1.16, "neighbours_A": {"Cu": [2.31, 2.36, 2.41, 2.42, 2.42, 2.5, 2.56, 2.56, 2.65, 2.65]}, "next_atom_beyond_those_A": 3.36, "Voronoi_volume_A3": 11.9}, "nearest_atom_to_that_site_now_A": 1.91, "Zn_to_that_A": 3.57, "over_the_lowest_form_eV": {"r²SCAN": 0.48}}, {"form": "G", "Zn": {"height_A": 0.72, "neighbours_A": {"Cu": [2.32, 2.33, 2.42, 2.44, 2.48, 2.49, 2.58, 2.72, 2.73, 2.85]}, "next_atom_beyond_those_A": 3.17, "Voronoi_volume_A3": 12.7, "from_the_nearest_Cu_site_A": 1.54, "Bader_charge_e": 0.23}, "emptiest_Cu_site_before_it_was_emptied": {"height_A": 1.16, "neighbours_A": {"Cu": [2.31, 2.36, 2.41, 2.42, 2.42, 2.5, 2.56, 2.56, 2.65, 2.65]}, "next_atom_beyond_those_A": 3.36, "Voronoi_volume_A3": 11.9}, "nearest_atom_to_that_site_now_A": 1.7, "Zn_to_that_A": 1.7, "over_the_lowest_form_eV": {"r²SCAN": 0.51}}, {"form": "H", "Zn": {"height_A": 1.89, "neighbours_A": {"Cu": [2.42, 2.42, 2.49, 2.52, 2.57, 2.58, 2.59, 2.63, 2.67, 2.7, 2.95]}, "next_atom_beyond_those_A": 3.45, "Voronoi_volume_A3": 13.1, "from_the_nearest_Cu_site_A": 0.09, "Bader_charge_e": 0.23}, "emptiest_Cu_site_before_it_was_emptied": {"height_A": 1.77, "neighbours_A": {"Cu": [2.38, 2.44, 2.49, 2.49, 2.51, 2.51, 2.52, 2.52, 2.61, 2.63, 2.63, 2.67]}, "next_atom_beyond_those_A": 3.35, "Voronoi_volume_A3": 11.4}, "nearest_atom_to_that_site_now_A": 2.15, "Zn_to_that_A": 2.41, "over_the_lowest_form_eV": {"r²SCAN": 0.77}}, {"form": "I", "Zn": {"height_A": 1.77, "neighbours_A": {"Cu": [2.41, 2.45, 2.46, 2.49, 2.5, 2.58, 2.59, 2.64, 2.65, 2.75, 2.86, 3.02]}, "next_atom_beyond_those_A": 3.38, "Voronoi_volume_A3": 12.9, "from_the_nearest_Cu_site_A": 0.2, "Bader_charge_e": 0.26}, "emptiest_Cu_site_before_it_was_emptied": {"height_A": 1.9, "neighbours_A": {"Cu": [2.42, 2.42, 2.46, 2.49, 2.49, 2.55, 2.62, 2.62, 2.64, 2.64, 2.65, 2.84]}, "next_atom_beyond_those_A": 3.42, "Voronoi_volume_A3": 11.9}, "nearest_atom_to_that_site_now_A": 2.07, "Zn_to_that_A": 2.29, "over_the_lowest_form_eV": {"r²SCAN": 0.82}}, {"form": "J", "Zn": {"height_A": 0.05, "neighbours_A": {"Cu": [2.36, 2.36, 2.39, 2.41, 2.42, 2.43, 2.44, 2.49, 2.52, 2.54]}, "next_atom_beyond_those_A": 3.16, "Voronoi_volume_A3": 11.0, "from_the_nearest_Cu_site_A": 0.06, "Bader_charge_e": 0.16}, "emptiest_Cu_site_before_it_was_emptied": {"height_A": 1.9, "neighbours_A": {"Cu": [2.42, 2.42, 2.46, 2.49, 2.49, 2.55, 2.62, 2.62, 2.64, 2.64, 2.65, 2.84]}, "next_atom_beyond_those_A": 3.42, "Voronoi_volume_A3": 11.9}, "nearest_atom_to_that_site_now_A": 1.98, "Zn_to_that_A": 4.18, "over_the_lowest_form_eV": {"r²SCAN": 0.95}}, {"form": "K", "Zn": {"height_A": 0.01, "neighbours_A": {"Cu": [2.36, 2.37, 2.38, 2.39, 2.41, 2.41, 2.42, 2.45, 2.52, 2.54]}, "next_atom_beyond_those_A": 3.18, "Voronoi_volume_A3": 10.8, "from_the_nearest_Cu_site_A": 0.01, "Bader_charge_e": 0.16}, "emptiest_Cu_site_before_it_was_emptied": {"height_A": 1.77, "neighbours_A": {"Cu": [2.38, 2.44, 2.49, 2.49, 2.51, 2.51, 2.52, 2.52, 2.61, 2.63, 2.63, 2.67]}, "next_atom_beyond_those_A": 3.35, "Voronoi_volume_A3": 11.4}, "nearest_atom_to_that_site_now_A": 2.13, "Zn_to_that_A": 4.31, "over_the_lowest_form_eV": {"r²SCAN": 0.96}}], "lowest_form_over_the_lowest_state_of_Zn_here_eV": {"r²SCAN": 0.32, "PBEsol": 0.33, "RPBE": 0.26}, "main_hops": [{"hop": 1, "between_forms": ["E", "G"], "atoms_that_move_A": [["Zn", 1.84]], "Zn_at_the_top": {"height_A": 0.98, "neighbours_A": {"Cu": [2.28, 2.33, 2.34, 2.46, 2.54, 2.56, 2.63]}, "next_atom_beyond_those_A": 2.98, "Voronoi_volume_A3": 13.5, "Bader_charge_e": 0.23}, "top_over_its_two_ends_eV": {"r²SCAN": [0.25, 0.15]}, "top_over_the_lowest_form_eV": {"r²SCAN": 0.66}}, {"hop": 2, "between_forms": ["D", "F"], "atoms_that_move_A": [["Cu", 2.18]], "Cu_at_the_top": {"height_A": 0.58, "neighbours_A": {"Cu": [2.27, 2.28, 2.28, 2.47, 2.52, 2.58], "Zn": [2.47]}, "next_atom_beyond_those_A": 3.07, "Voronoi_volume_A3": 13.2, "Bader_charge_e": -0.01}, "top_over_its_two_ends_eV": {"r²SCAN": [0.66, 0.29]}, "top_over_the_lowest_form_eV": {"r²SCAN": 0.76}}, {"hop": 3, "between_forms": ["I", "H"], "atoms_that_move_A": [["Zn", 2.2]], "Zn_at_the_top": {"height_A": 1.82, "neighbours_A": {"Cu": [2.33, 2.35, 2.42, 2.45, 2.5, 2.67, 2.71, 2.92]}, "next_atom_beyond_those_A": 3.02, "Voronoi_volume_A3": 14.3, "Bader_charge_e": 0.3}, "top_over_its_two_ends_eV": {"r²SCAN": [0.33, 0.38]}, "top_over_the_lowest_form_eV": {"r²SCAN": 1.15}}, {"hop": 4, "between_forms": ["one that isn't listed", "J"], "atoms_that_move_A": [["Cu", 2.28]], "Cu_at_the_top": {"height_A": 1.82, "neighbours_A": {"Cu": [2.32, 2.35, 2.4, 2.45, 2.48, 2.64, 2.69, 2.91], "Zn": [2.88]}, "next_atom_beyond_those_A": 3.15, "Voronoi_volume_A3": 13.8, "Bader_charge_e": 0.05}, "top_over_the_lowest_form_eV": {"r²SCAN": 1.33}}, {"hop": 5, "between_forms": ["I", "one that isn't listed"], "atoms_that_move_A": [["Cu", 2.31]], "Cu_at_the_top": {"height_A": 1.83, "neighbours_A": {"Cu": [2.32, 2.35, 2.42, 2.44, 2.46, 2.7], "Zn": [2.61]}, "next_atom_beyond_those_A": 2.94, "Voronoi_volume_A3": 13.9, "Bader_charge_e": 0.04}, "top_over_the_lowest_form_eV": {"r²SCAN": 1.34}}, {"hop": 6, "between_forms": ["J", "K"], "atoms_that_move_A": [["Cu", 2.3]], "Cu_at_the_top": {"height_A": 1.84, "neighbours_A": {"Cu": [2.32, 2.35, 2.41, 2.45, 2.47, 2.59, 2.64, 2.73]}, "next_atom_beyond_those_A": 2.95, "Voronoi_volume_A3": 13.3, "Bader_charge_e": 0.04}, "top_over_its_two_ends_eV": {"r²SCAN": [0.45, 0.44]}, "top_over_the_lowest_form_eV": {"r²SCAN": 1.4}}], "lowest_route_along_[001]": {"hops_in_a_repeat": 10, "repeat_A": {"[001]": 3.58, "[1-50]": 0.0}, "highest_hop": 2, "migration_barrier_eV": {"r²SCAN": 0.76, "PBEsol": 0.78, "RPBE": 0.67}}, "lowest_route_along_[1-50]": {"hops_in_a_repeat": 22, "repeat_A": {"[001]": 0.0, "[1-50]": 9.12}, "highest_hop": 6, "migration_barrier_eV": {"r²SCAN": 1.4, "PBEsol": 1.47, "RPBE": 1.23}}}, {"defect": "Zn as an interstitial, or on a site beside an interstitial Cu atom", "searched": {"PET-MAD": {"starts": 178, "forms": 146, "paths": 596}, "r²SCAN": {"forms": 27, "paths": 14, "further_tops_looked_at": 8}}, "forms": [{"form": "A", "Zn": {"height_A": 0.03, "neighbours_A": {"Cu": [2.52, 2.58, 2.61, 2.62, 2.63, 2.66, 2.83, 2.85, 2.85, 2.89, 2.97, 2.99, 3.07, 3.16]}, "next_atom_beyond_those_A": 3.38, "Voronoi_volume_A3": 14.5, "from_the_nearest_Cu_site_A": 0.14, "Bader_charge_e": 0.32}, "Cu_atom_farthest_off_a_site": {"height_A": 0.06, "neighbours_A": {"Cu": [2.31, 2.34, 2.35, 2.35, 2.36, 2.36, 2.37, 2.53, 2.54, 2.65, 2.76]}, "next_atom_beyond_those_A": 3.64, "Voronoi_volume_A3": 10.5, "from_the_nearest_Cu_site_A": 1.83}, "Zn_to_that_A": 4.15, "host_atoms_well_off_their_sites": 1, "over_the_lowest_form_eV": {"r²SCAN": 0.0}}, {"form": "B", "Zn": {"height_A": 0.03, "neighbours_A": {"Cu": [2.32, 2.42, 2.43, 2.58, 2.61]}, "next_atom_beyond_those_A": 2.88, "Voronoi_volume_A3": 14.0, "from_the_nearest_Cu_site_A": 0.46, "Bader_charge_e": 0.32}, "Cu_atom_farthest_off_a_site": {"height_A": 0.01, "neighbours_A": {"Zn": [2.32], "Cu": [2.34, 2.35, 2.36, 2.36, 2.36, 2.37, 2.52, 2.52, 2.69, 2.72]}, "next_atom_beyond_those_A": 3.62, "Voronoi_volume_A3": 10.5, "from_the_nearest_Cu_site_A": 1.86}, "Zn_to_that_A": 2.32, "host_atoms_well_off_their_sites": 1, "over_the_lowest_form_eV": {"r²SCAN": 0.05}}, {"form": "C", "Zn": {"height_A": 0.01, "neighbours_A": {"Cu": [2.45, 2.51, 2.59, 2.59, 2.61, 2.62, 2.64, 2.66, 2.66, 2.69, 2.72, 2.81]}, "next_atom_beyond_those_A": 3.47, "Voronoi_volume_A3": 12.9, "from_the_nearest_Cu_site_A": 0.12, "Bader_charge_e": 0.24}, "Cu_atom_farthest_off_a_site": {"height_A": 0.07, "neighbours_A": {"Cu": [2.3, 2.34, 2.35, 2.35, 2.37, 2.37, 2.39, 2.52, 2.54, 2.63, 2.79]}, "next_atom_beyond_those_A": 3.64, "Voronoi_volume_A3": 10.5, "from_the_nearest_Cu_site_A": 1.84}, "Zn_to_that_A": 4.15, "host_atoms_well_off_their_sites": 1, "over_the_lowest_form_eV": {"r²SCAN": 0.09}}, {"form": "D", "Zn": {"height_A": 1.1, "neighbours_A": {"Cu": [2.34, 2.37, 2.37, 2.4, 2.48, 2.49, 2.59, 2.63, 2.64]}, "next_atom_beyond_those_A": 3.07, "Voronoi_volume_A3": 12.5, "from_the_nearest_Cu_site_A": 0.38, "Bader_charge_e": 0.23}, "Cu_atom_farthest_off_a_site": {"height_A": 0.08, "neighbours_A": {"Cu": [2.31, 2.34, 2.34, 2.36, 2.38, 2.39, 2.52, 2.54, 2.62, 2.81], "Zn": [2.4]}, "next_atom_beyond_those_A": 3.65, "Voronoi_volume_A3": 10.6, "from_the_nearest_Cu_site_A": 1.83}, "Zn_to_that_A": 2.4, "host_atoms_well_off_their_sites": 1, "over_the_lowest_form_eV": {"r²SCAN": 0.14}}, {"form": "E", "Zn": {"height_A": 0.0, "neighbours_A": {"Cu": [2.48, 2.5, 2.5, 2.5, 2.54, 2.54, 2.54, 2.54, 2.55, 2.55, 2.55, 2.56]}, "next_atom_beyond_those_A": 3.55, "Voronoi_volume_A3": 11.5, "from_the_nearest_Cu_site_A": 0.04, "Bader_charge_e": 0.24}, "Cu_atom_farthest_off_a_site": {"height_A": 0.04, "neighbours_A": {"Cu": [2.3, 2.34, 2.35, 2.36, 2.36, 2.36, 2.37, 2.52, 2.53, 2.66, 2.74]}, "next_atom_beyond_those_A": 3.64, "Voronoi_volume_A3": 10.4, "from_the_nearest_Cu_site_A": 1.84}, "Zn_to_that_A": 5.06, "host_atoms_well_off_their_sites": 1, "over_the_lowest_form_eV": {"r²SCAN": 0.22}}, {"form": "F", "Zn": {"height_A": 0.07, "neighbours_A": {"Cu": [2.32, 2.36, 2.37, 2.37, 2.38, 2.4, 2.41, 2.56, 2.57, 2.64, 2.78]}, "next_atom_beyond_those_A": 3.69, "Voronoi_volume_A3": 10.8, "from_the_nearest_Cu_site_A": 1.8, "Bader_charge_e": 0.16}, "over_the_lowest_form_eV": {"r²SCAN": 0.26}}, {"form": "G", "Zn": {"height_A": 1.64, "neighbours_A": {"Cu": [2.36, 2.37, 2.39, 2.41, 2.44, 2.46, 2.47, 2.48, 2.58]}, "next_atom_beyond_those_A": 2.92, "Voronoi_volume_A3": 11.9, "from_the_nearest_Cu_site_A": 0.24, "Bader_charge_e": 0.24}, "Cu_atom_farthest_off_a_site": {"height_A": 0.09, "neighbours_A": {"Cu": [2.33, 2.34, 2.37, 2.37, 2.38, 2.41, 2.5, 2.59, 2.66, 2.9], "Zn": [2.36]}, "next_atom_beyond_those_A": 3.59, "Voronoi_volume_A3": 10.8, "from_the_nearest_Cu_site_A": 1.81}, "Zn_to_that_A": 2.36, "host_atoms_well_off_their_sites": 5, "over_the_lowest_form_eV": {"r²SCAN": 1.59}}], "lowest_form_over_the_lowest_state_of_Zn_here_eV": {"r²SCAN": 0.22, "PBEsol": 0.23, "RPBE": 0.21}, "main_hops": [{"hop": 1, "between_forms": ["F", "D"], "atoms_that_move_A": [["Cu", 1.83], ["Zn", 1.78]], "Zn_at_the_top": {"height_A": 0.49, "neighbours_A": {"Cu": [2.32, 2.35, 2.36, 2.39, 2.42, 2.5, 2.5, 2.67, 2.69, 2.88, 2.98]}, "next_atom_beyond_those_A": 3.35, "Voronoi_volume_A3": 12.0, "Bader_charge_e": 0.22}, "top_over_its_two_ends_eV": {"r²SCAN": [0.1, 0.23]}, "top_over_the_lowest_form_eV": {"r²SCAN": 0.36}}, {"hop": 2, "between_forms": ["D", "D"], "atoms_that_move_A": [["Cu", 2.14], ["Cu", 2.14]], "Cu_at_the_top": {"height_A": 0.66, "neighbours_A": {"Cu": [2.33, 2.33, 2.36, 2.46, 2.5, 2.55, 2.57], "Zn": [2.34]}, "next_atom_beyond_those_A": 2.87, "Voronoi_volume_A3": 12.1, "Bader_charge_e": -0.04}, "top_over_its_two_ends_eV": {"r²SCAN": [0.3, 0.3]}, "top_over_the_lowest_form_eV": {"r²SCAN": 0.44}}, {"hop": 3, "between_forms": ["G", "one that isn't listed"], "atoms_that_move_A": [["Cu", 1.52], ["Cu", 1.44], ["Cu", 1.39], ["Cu", 0.9]], "Cu_at_the_top": {"height_A": 0.01, "neighbours_A": {"Cu": [2.37, 2.38, 2.4, 2.42, 2.43, 2.5, 2.5, 2.76, 2.81]}, "next_atom_beyond_those_A": 3.13, "Voronoi_volume_A3": 13.1, "Bader_charge_e": 0.03}, "top": "Its higher end, as no barrier was found between the two.", "top_over_the_lowest_form_eV": {"r²SCAN": 1.59}}, {"hop": 4, "between_forms": ["G", "E"], "atoms_that_move_A": [["Zn", 2.46], ["Cu", 2.14], ["Cu", 0.93], ["Cu", 0.84]], "Zn_at_the_top": {"height_A": 1.32, "neighbours_A": {"Cu": [2.35, 2.35, 2.35, 2.36, 2.39, 2.4]}, "next_atom_beyond_those_A": 2.69, "Voronoi_volume_A3": 12.3, "Bader_charge_e": 0.27}, "top_over_its_two_ends_eV": {"r²SCAN": [0.09, 1.46]}, "top_over_the_lowest_form_eV": {"r²SCAN": 1.68}}], "lowest_route_along_[001]": {"hops_in_a_repeat": 3, "repeat_A": {"[001]": 3.58, "[1-50]": 0.0}, "highest_hop": 2, "migration_barrier_eV": {"r²SCAN": 0.44, "PBEsol": 0.44, "RPBE": 0.39}}, "lowest_route_along_[1-50]": {"hops_in_a_repeat": 17, "repeat_A": {"[001]": 0.0, "[1-50]": 9.12}, "highest_hop": 4, "migration_barrier_eV": {"r²SCAN": 1.68, "PBEsol": 1.76, "RPBE": 1.45}}}], "result": {"in the perfect crystal": {"carried_in_r²SCAN_by": "Zn in place of Cu, with one Cu vacancy", "activation_energy_eV": {"r²SCAN": 1.91, "PBEsol": 2.01, "RPBE": 1.64}}, "along [001]": {"carried_in_r²SCAN_by": "Zn as an interstitial, or on a site beside an interstitial Cu atom", "activation_energy_eV": {"r²SCAN": 0.66, "PBEsol": 0.67, "RPBE": 0.6}}, "along [1-50]": {"carried_in_r²SCAN_by": "Zn in place of Cu, with one Cu vacancy", "activation_energy_eV": {"r²SCAN": 1.71, "PBEsol": 1.8, "RPBE": 1.49}}, "segregation_energy_eV_negative_if_bound": {"r²SCAN": -0.21, "PBEsol": -0.23, "RPBE": -0.2}, "easiest_top_over_the_lowest_state_in_the_perfect_crystal_eV": {"r²SCAN": 0.45, "PBEsol": 0.44, "RPBE": 0.4}, "easiest_direction_less_the_perfect_crystal_eV": {"r²SCAN": -1.25, "PBEsol": -1.34, "RPBE": -1.04}, "agreement": "The methods agree on the sign. In r²SCAN, PBEsol and RPBE the activation energy is lower along the boundary. They span 0.30 eV, or 22% of the largest.", "with_the_segregation_energy_counted": {"about": "That difference plus the segregation energy is the change in the activation energy of the flux of Zn, while it's dilute and in equilibrium with the perfect crystal. A strongly bound one soon fills its sites, and then gains less.", "easiest_direction_less_the_perfect_crystal_eV": {"r²SCAN": -1.46, "PBEsol": -1.57, "RPBE": -1.24}, "agreement": "The methods agree on the sign. In r²SCAN, PBEsol and RPBE that flux has a lower activation energy along the boundary. They span 0.33 eV, or 21% of the largest."}, "log10_rates": {"about": "The common logarithm of (kT/h) exp(−E/kT), per second, with that activation energy as E. The prefactor is assumed, and entropies and correlation are left out, so it may be off by a few powers of ten.", "at_100_C": {"easiest direction": {"r²SCAN": 4.0, "PBEsol": 3.8, "RPBE": 4.8, "spread": 1.0}, "perfect crystal": {"r²SCAN": -12.9, "PBEsol": -14.3, "RPBE": -9.3, "spread": 5.0}}, "at_400_C": {"easiest direction": {"r²SCAN": 8.2, "PBEsol": 8.1, "RPBE": 8.7, "spread": 0.6}, "perfect crystal": {"r²SCAN": -1.2, "PBEsol": -1.9, "RPBE": 0.9, "spread": 2.8}}}}, "structures": {"of": "Zn as an interstitial, or on a site beside an interstitial Cu atom, at the boundary, relaxed in r²SCAN", "cell_A": [[10.727, 0.0, 0.0], [0.0, 9.1162, 0.0], [0.0, 0.0, 24.288]], "boundary_at_z_A": 12.14, "symbols": "Cu Cu Cu Cu Cu Cu Cu Cu Cu Cu Cu Cu Cu Cu Cu Cu Cu Cu Cu Cu Cu Cu Cu Cu Cu Cu Cu Cu Cu Cu Cu Cu Cu Cu Cu Cu Cu Cu Cu Cu Cu Cu Cu Cu Cu Cu Cu Cu Cu Cu Cu Cu Cu Cu Cu Cu Cu Cu Cu Cu Cu Cu Cu Cu Cu Cu Cu Cu Cu Cu Cu Cu Cu Cu Cu Cu Cu Cu Cu Cu Cu Cu Cu Cu Cu Cu Cu Cu Cu Cu Cu Cu Cu Cu Cu Cu Cu Cu Cu Cu Cu Cu Cu Cu Cu Cu Cu Cu Cu Cu Cu Cu Cu Cu Cu Cu Cu Cu Cu Cu Cu Cu Cu Cu Cu Cu Cu Cu Cu Cu Cu Cu Cu Cu Cu Cu Cu Cu Cu Cu Cu Cu Cu Cu Cu Cu Cu Cu Cu Cu Cu Cu Cu Cu Cu Cu Cu Cu Cu Cu Cu Cu Cu Cu Cu Cu Cu Cu Cu Cu Cu Cu Cu Cu Cu Cu Cu Cu Cu Cu Cu Cu Cu Cu Cu Cu Cu Cu Cu Cu Cu Cu Cu Cu Cu Cu Cu Cu Cu Cu Cu Cu Cu Cu Zn", "lowest_form_A": [[2.68, 0.61, 0.0], [0.89, 7.96, 0.0], [2.68, 6.13, 0.0], [0.89, 4.29, 0.0], [2.68, 2.72, 1.16], [0.89, 0.92, 1.52], [2.68, 8.12, 1.77], [0.89, 6.4, 1.9], [0.89, 6.4, 22.39], [2.68, 8.12, 22.52], [0.89, 0.92, 22.77], [2.68, 2.72, 23.13], [6.26, 0.61, 0.0], [4.47, 7.96, 0.0], [6.26, 6.13, 0.0], [4.47, 4.29, 0.0], [6.26, 2.72, 1.16], [4.47, 0.92, 1.52], [6.26, 8.12, 1.77], [4.47, 6.4, 1.9], [4.47, 6.4, 22.39], [6.26, 8.12, 22.52], [4.47, 0.92, 22.77], [6.26, 2.72, 23.13], [9.83, 0.61, 0.0], [8.04, 7.96, 0.0], [9.83, 6.13, 0.0], [8.04, 4.29, 0.0], [9.83, 2.72, 1.16], [8.04, 0.92, 1.52], [9.83, 8.12, 1.77], [8.04, 6.4, 1.9], [8.04, 6.4, 22.39], [9.83, 8.12, 22.52], [8.04, 0.92, 22.77], [9.83, 2.72, 23.13], [2.68, 4.81, 2.24], [0.9, 3.08, 2.74], [2.68, 1.21, 3.14], [0.9, 8.51, 3.48], [2.69, 6.78, 3.8], [0.9, 5.11, 4.1], [2.69, 3.38, 4.43], [0.9, 1.58, 4.8], [2.69, 8.9, 5.19], [0.9, 7.15, 5.56], [2.7, 5.41, 5.9], [0.9, 3.67, 6.19], [2.68, 1.94, 6.52], [0.9, 0.18, 6.89], [2.69, 7.52, 7.27], [0.9, 5.71, 7.62], [2.69, 3.97, 8.0], [0.9, 2.3, 8.31], [2.68, 0.57, 8.62], [0.9, 7.88, 8.95], [2.64, 6.03, 9.3], [0.92, 4.28, 9.87], [2.67, 2.66, 10.21], [0.9, 0.94, 10.35], [2.68, 8.2, 10.6], [0.93, 6.39, 10.98], [0.91, 8.49, 12.15], [2.68, 1.1, 12.14], [0.91, 2.88, 12.14], [2.59, 4.74, 12.15], [0.92, 6.4, 13.32], [2.67, 8.23, 13.7], [0.9, 0.96, 13.94], [2.67, 2.68, 14.07], [0.92, 4.3, 14.41], [2.62, 6.05, 15.01], [0.9, 7.91, 15.36], [2.69, 0.6, 15.68], [0.9, 2.32, 15.98], [2.68, 3.98, 16.29], [0.9, 5.72, 16.69], [2.69, 7.54, 17.02], [0.9, 0.21, 17.4], [2.69, 1.96, 17.77], [0.9, 3.68, 18.1], [2.7, 5.42, 18.39], [0.9, 7.17, 18.73], [2.69, 8.92, 19.1], [0.9, 1.59, 19.49], [2.69, 3.39, 19.86], [0.9, 5.12, 20.18], [2.69, 6.79, 20.49], [0.9, 8.52, 20.82], [2.68, 1.22, 21.15], [0.89, 3.09, 21.55], [2.68, 4.81, 22.05], [6.26, 4.81, 2.23], [4.47, 3.08, 2.74], [6.26, 1.21, 3.15], [4.47, 8.51, 3.48], [6.26, 6.78, 3.8], [4.48, 5.11, 4.1], [6.26, 3.38, 4.43], [4.47, 1.58, 4.81], [6.26, 8.9, 5.21], [4.49, 7.14, 5.58], [6.26, 5.41, 5.92], [4.48, 3.68, 6.2], [6.26, 1.96, 6.52], [4.47, 0.18, 6.9], [6.26, 7.5, 7.33], [4.49, 5.71, 7.7], [6.26, 3.99, 8.03], [4.46, 2.3, 8.3], [6.26, 0.6, 8.58], [4.45, 7.87, 8.97], [6.25, 6.01, 9.51], [4.46, 4.25, 9.88], [6.26, 2.62, 10.15], [4.45, 0.96, 10.35], [6.26, 8.32, 10.51], [4.26, 6.34, 10.97], [4.5, 8.48, 12.16], [6.26, 1.18, 12.13], [4.37, 2.9, 12.14], [6.26, 4.37, 11.92], [4.22, 6.37, 13.34], [6.27, 8.36, 13.8], [4.46, 1.0, 13.93], [6.26, 2.72, 14.04], [4.44, 4.28, 14.4], [6.26, 6.05, 14.78], [4.45, 7.9, 15.33], [6.26, 0.65, 15.71], [4.47, 2.34, 15.98], [6.26, 4.01, 16.23], [4.49, 5.73, 16.58], [6.26, 7.52, 16.95], [4.48, 0.21, 17.39], [6.26, 1.98, 17.77], [4.48, 3.7, 18.08], [6.26, 5.42, 18.36], [4.49, 7.16, 18.7], [6.26, 8.92, 19.08], [4.47, 1.6, 19.48], [6.26, 3.39, 19.86], [4.48, 5.12, 20.19], [6.26, 6.79, 20.48], [4.48, 8.52, 20.81], [6.26, 1.22, 21.14], [4.47, 3.08, 21.55], [6.26, 4.81, 22.06], [9.83, 4.81, 2.24], [8.04, 3.08, 2.74], [9.83, 1.21, 3.14], [8.04, 8.51, 3.48], [9.83, 6.78, 3.8], [8.04, 5.11, 4.1], [9.83, 3.38, 4.43], [8.05, 1.58, 4.81], [9.83, 8.9, 5.19], [8.04, 7.14, 5.59], [9.82, 5.41, 5.9], [8.05, 3.68, 6.21], [9.84, 1.94, 6.52], [8.05, 0.18, 6.9], [9.84, 7.51, 7.28], [8.04, 5.71, 7.71], [9.84, 3.97, 8.01], [8.06, 2.3, 8.3], [9.85, 0.57, 8.62], [8.08, 7.88, 8.97], [9.9, 6.02, 9.32], [8.06, 4.25, 9.87], [9.87, 2.66, 10.2], [8.08, 0.96, 10.35], [9.86, 8.19, 10.61], [8.24, 6.35, 10.96], [8.03, 8.48, 12.16], [9.86, 1.1, 12.14], [8.15, 2.89, 12.14], [8.29, 6.37, 13.34], [6.26, 6.66, 12.2], [9.87, 8.23, 13.7], [8.07, 1.0, 13.93], [9.87, 2.68, 14.07], [8.08, 4.28, 14.41], [9.92, 6.05, 15.0], [8.08, 7.9, 15.33], [9.84, 0.6, 15.67], [8.06, 2.34, 15.98], [9.85, 3.99, 16.29], [8.03, 5.73, 16.58], [9.84, 7.54, 17.02], [8.05, 0.21, 17.39], [9.83, 1.96, 17.77], [8.04, 3.7, 18.08], [9.82, 5.42, 18.38], [8.04, 7.16, 18.7], [9.83, 8.92, 19.1], [8.04, 1.6, 19.48], [9.83, 3.39, 19.86], [8.04, 5.12, 20.19], [9.83, 6.79, 20.49], [8.04, 8.52, 20.81], [9.83, 1.22, 21.14], [8.04, 3.08, 21.55], [9.83, 4.81, 22.05], [-0.78, 4.75, 12.12]], "top_of_the_easiest_route_A": [[2.68, 0.61, 0.0], [0.89, 7.96, 0.0], [2.68, 6.13, 0.0], [0.89, 4.29, 0.0], [2.68, 2.72, 1.16], [0.89, 0.92, 1.52], [2.68, 8.12, 1.77], [0.89, 6.4, 1.9], [0.89, 6.4, 22.39], [2.68, 8.12, 22.52], [0.89, 0.92, 22.77], [2.68, 2.72, 23.13], [6.26, 0.61, 0.0], [4.47, 7.96, 0.0], [6.26, 6.13, 0.0], [4.47, 4.29, 0.0], [6.26, 2.72, 1.16], [4.47, 0.92, 1.52], [6.26, 8.12, 1.77], [4.47, 6.4, 1.9], [4.47, 6.4, 22.39], [6.26, 8.12, 22.52], [4.47, 0.92, 22.77], [6.26, 2.72, 23.13], [9.83, 0.61, 0.0], [8.04, 7.96, 0.0], [9.83, 6.13, 0.0], [8.04, 4.29, 0.0], [9.83, 2.72, 1.16], [8.04, 0.92, 1.52], [9.83, 8.12, 1.77], [8.04, 6.4, 1.9], [8.04, 6.4, 22.39], [9.83, 8.12, 22.52], [8.04, 0.92, 22.77], [9.83, 2.72, 23.13], [2.68, 4.8, 2.23], [0.9, 3.06, 2.74], [2.68, 1.19, 3.14], [0.9, 8.49, 3.48], [2.68, 6.76, 3.79], [0.9, 5.08, 4.1], [2.69, 3.34, 4.43], [0.9, 1.54, 4.81], [2.7, 8.86, 5.19], [0.9, 7.1, 5.57], [2.7, 5.37, 5.9], [0.9, 3.63, 6.19], [2.7, 1.88, 6.52], [0.9, 0.12, 6.87], [2.71, 7.45, 7.28], [0.9, 5.66, 7.66], [2.71, 3.91, 7.97], [0.9, 2.19, 8.26], [2.71, 0.48, 8.61], [0.9, 7.84, 8.9], [2.75, 5.95, 9.31], [0.91, 4.14, 9.77], [2.72, 2.54, 10.09], [0.91, 0.86, 10.35], [2.67, 8.13, 10.63], [2.11, 6.36, 12.81], [0.9, 8.43, 12.25], [2.7, 1.14, 12.12], [0.92, 2.86, 12.06], [2.76, 4.44, 11.64], [-0.46, 6.41, 12.69], [2.76, 8.39, 13.8], [0.91, 1.04, 13.92], [2.65, 2.82, 13.98], [0.9, 4.59, 14.19], [2.74, 6.15, 15.04], [0.91, 7.93, 15.28], [2.68, 0.72, 15.69], [0.9, 2.46, 15.9], [2.69, 4.05, 16.24], [0.9, 5.78, 16.61], [2.68, 7.61, 17.02], [0.9, 0.27, 17.37], [2.67, 2.02, 17.76], [0.9, 3.74, 18.07], [2.68, 5.46, 18.37], [0.9, 7.2, 18.71], [2.68, 8.96, 19.1], [0.9, 1.63, 19.48], [2.68, 3.42, 19.86], [0.9, 5.14, 20.18], [2.68, 6.81, 20.48], [0.9, 8.54, 20.81], [2.68, 1.24, 21.15], [0.89, 3.1, 21.56], [2.68, 4.82, 22.06], [6.26, 4.8, 2.23], [4.47, 3.06, 2.74], [6.26, 1.19, 3.14], [4.47, 8.49, 3.47], [6.26, 6.76, 3.78], [4.47, 5.08, 4.09], [6.26, 3.34, 4.42], [4.48, 1.54, 4.81], [6.26, 8.86, 5.19], [4.49, 7.1, 5.56], [6.26, 5.36, 5.88], [4.49, 3.63, 6.19], [6.26, 1.88, 6.52], [4.49, 0.11, 6.9], [6.27, 7.45, 7.3], [4.52, 5.66, 7.65], [6.27, 3.93, 7.99], [4.5, 2.23, 8.29], [6.27, 0.48, 8.64], [4.49, 7.8, 9.0], [6.27, 5.96, 9.44], [4.51, 4.22, 9.83], [6.27, 2.6, 10.18], [4.5, 0.88, 10.34], [6.28, 8.08, 10.68], [4.42, 6.3, 11.04], [4.46, 8.48, 12.16], [6.27, 1.08, 12.14], [4.56, 2.89, 12.11], [6.26, 4.79, 12.09], [4.54, 6.44, 13.38], [6.26, 8.26, 13.71], [4.48, 1.06, 13.92], [6.26, 2.76, 14.03], [4.47, 4.34, 14.41], [6.25, 6.09, 15.0], [4.51, 7.98, 15.38], [6.26, 0.68, 15.66], [4.47, 2.39, 15.97], [6.26, 4.03, 16.27], [4.49, 5.77, 16.67], [6.27, 7.59, 17.04], [4.47, 0.27, 17.4], [6.26, 2.0, 17.76], [4.47, 3.72, 18.09], [6.27, 5.45, 18.39], [4.47, 7.2, 18.72], [6.26, 8.96, 19.11], [4.47, 1.63, 19.49], [6.26, 3.41, 19.86], [4.47, 5.14, 20.18], [6.26, 6.81, 20.49], [4.47, 8.54, 20.81], [6.26, 1.24, 21.15], [4.47, 3.1, 21.56], [6.26, 4.82, 22.05], [9.84, 4.8, 2.23], [8.05, 3.06, 2.74], [9.84, 1.19, 3.14], [8.05, 8.49, 3.47], [9.84, 6.76, 3.79], [8.05, 5.08, 4.09], [9.84, 3.34, 4.43], [8.04, 1.54, 4.8], [9.83, 8.86, 5.19], [8.04, 7.1, 5.56], [9.83, 5.37, 5.9], [8.04, 3.63, 6.19], [9.83, 1.88, 6.52], [8.04, 0.11, 6.9], [9.82, 7.45, 7.28], [8.02, 5.66, 7.65], [9.83, 3.91, 7.97], [8.03, 2.22, 8.29], [9.83, 0.48, 8.61], [8.04, 7.8, 9.0], [9.8, 5.95, 9.32], [8.03, 4.21, 9.83], [9.82, 2.52, 10.08], [8.04, 0.87, 10.34], [9.87, 8.13, 10.62], [8.12, 6.3, 11.05], [8.09, 8.47, 12.18], [9.84, 1.15, 12.12], [7.97, 2.89, 12.11], [9.79, 4.4, 11.64], [7.93, 6.44, 13.38], [9.79, 8.41, 13.82], [8.05, 1.06, 13.92], [9.89, 2.81, 13.98], [8.06, 4.33, 14.4], [9.8, 6.16, 14.99], [8.02, 7.98, 15.37], [9.86, 0.72, 15.7], [8.06, 2.39, 15.96], [9.85, 4.06, 16.23], [8.04, 5.78, 16.64], [9.85, 7.61, 17.0], [8.06, 0.27, 17.4], [9.85, 2.03, 17.76], [8.06, 3.73, 18.08], [9.84, 5.46, 18.37], [8.06, 7.2, 18.72], [9.84, 8.96, 19.1], [8.05, 1.63, 19.49], [9.84, 3.42, 19.86], [8.05, 5.14, 20.19], [9.84, 6.81, 20.48], [8.05, 8.54, 20.81], [9.84, 1.24, 21.15], [8.05, 3.1, 21.56], [9.83, 4.82, 22.06], [0.92, 6.28, 10.8]]}, "run_times": ["search for forms and paths on the learned potential PET-MAD, 23 runs (107 to 205 atoms): 1 to 2,328 s each on 8 vCPUs (AMD EPYC, AMD EPYC 9755, Intel Xeon).", "search for forms and paths on the learned potential PET-MAD, 3 runs (203 to 205 atoms): 75 to 20,029 s each on 16 vCPUs (AMD EPYC 9755).", "force constants on the learned potential PET-MAD, from which DFT's optimiser starts, 30 runs (203 to 205 atoms): 101 to 574 s each on 8 vCPUs (AMD EPYC 9755).", "r²SCAN relaxations of forms, paths and saddles in the DFT code, 36 runs (203 to 205 atoms): 10 to 170 s each on one H100.", "r²SCAN single point, with a search for lower electronic states, in the DFT code, 29 runs (203 to 205 atoms): 51 to 61 s each on one H100.", "PBEsol stresses of the perfect crystal, for its lattice, in the DFT code (1 atoms): 4 s on 16 vCPUs (AMD EPYC).", "PBEsol single point, with a search for lower electronic states, in the DFT code, 9 runs (203 to 205 atoms): 30 to 39 s each on one H100.", "RPBE stresses of the perfect crystal, for its lattice, in the DFT code (1 atoms): 5 s on 16 vCPUs (AMD EPYC).", "RPBE single point, with a search for lower electronic states, in the DFT code, 9 runs (203 to 205 atoms): 32 to 35 s each on one H100.", "r²SCAN single point, with a search for lower electronic states, in the DFT code, 7 runs (107 to 204 atoms): 29 to 47 s each on one H200.", "PBEsol single point, with a search for lower electronic states, in the DFT code (204 atoms): 31 s on one H200.", "RPBE single point, with a search for lower electronic states, in the DFT code (204 atoms): 33 s on one H200.", "r²SCAN relaxations of forms, paths and saddles in the DFT code, 11 runs (107 to 108 atoms): 127 to 453 s each on 8 vCPUs (AMD EPYC, Intel Xeon).", "PBEsol single point, with a search for lower electronic states, in the DFT code, 5 runs (107 to 108 atoms): 311 to 593 s each on 8 vCPUs (AMD EPYC, Intel Xeon).", "RPBE single point, with a search for lower electronic states, in the DFT code, 5 runs (107 to 108 atoms): 339 to 633 s each on 8 vCPUs (AMD EPYC, Intel Xeon).", "r²SCAN single point, with a search for lower electronic states, in the DFT code (108 atoms): 371 s on 16 vCPUs (AMD EPYC)."]}